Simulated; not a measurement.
{"formula": "MgFe4(PO4)4", "space_group": "P-1", "property": "relaxed structure and formation energy", "method": {"name": "r²SCAN+U (U = 2.5 eV on Fe)", "program": "dft", "known_error": "On oxides and halides with a U in our tests, it missed measured formation enthalpies by 0.03 eV per atom and volumes by 1% on average. Its competing phases and elements may have used any of our builds. Put on one zero, their energies agreed within 0.13 meV per atom in nine of ten, but about one magnetic run in fifty ended in another state."}, "notes": ["A learned potential took the relaxation's first steps, and DFT finished it. No distortion of lower symmetry was looked for, except any that an order of spins or orbitals brings, so the crystal may be unstable against one.", "The hull is built from a list of measured and predicted phases of these elements, in the same method. Most of those were relaxed by a learned potential and then loosely by DFT, which in a few left the potential's cell as it was.", "The energies of the metals with a U, and of O₂, F₂ and Cl₂, each have a shift that is fitted to measured formation enthalpies.", "A label such as Fe1 counts that element's sites, in the structure's order.", "The formation energy is relative to hcp Mg, Fe's fitted energy, black P (measured enthalpies usually start from red P or else from white P, which lies higher) and O₂'s fitted energy.", "In our tests on oxides, the gap in r²SCAN with a U missed measured ones by 0.5 eV on average, and was about as often too wide as too narrow.", "r²SCAN+U can choose the wrong magnetic order, or give one to a crystal that really has none."], "caution": "Some of these results are doubtful; see the notes after them.", "values": {"formation_energy_eV_per_atom": -2.28, "energy_above_hull_meV_per_atom": 45, "band_gap_eV": 0.74, "gap_is_direct": false, "least_direct_gap_eV": 0.76, "density_g_per_cm3": 3.67, "volume_Å3_per_atom": 11.37, "magnetic_order": "antiferromagnetic", "kind_of_order_is_decided_in_this_method": true, "net_moment_μB_per_formula_unit": 0.0, "dimensions_of_bonding": 3, "is_polar": false, "nearest_neighbours_Å": {"P–O": 1.5, "Fe–O": 1.91, "Mg–O": 2.06}, "neighbours": {"Mg": "6 O (2 at 2.06 and 4 at 2.15 Å) [MgO₆ octahedron, angles 70 to 110°]", "Fe1": "6 O at 1.91 to 2.22 Å [FeO₆ octahedron, uneven bonds, angles 67 to 122°]", "Fe2": "6 O at 1.95 to 2.22 Å [FeO₆ octahedron, uneven bonds, angles 68 to 108°]", "P1 and P2": "4 O at 1.50 to 1.58 Å", "O1 and O4": "1 P at 1.50 to 1.53 Å and 1 Fe at 1.91 to 1.95 Å (P–O–Fe 128 to 131°)", "O2, O3 and O7": "1 P at 1.53 to 1.58 Å and 2 Fe at 1.96 to 2.21 Å", "O5": "1 P at 1.58 Å, 1 Mg at 2.06 Å and 2 Fe at 2.20 and 2.22 Å", "O6 and O8": "1 P at 1.53 to 1.54 Å, 1 Mg at 2.15 Å and 1 Fe at 2.09 to 2.22 Å"}, "shortest_distances_of_other_pairs_Å": {"Mg–Fe": 3.29, "Fe–Fe": 3.77}, "lowest_mixture_of_other_formulas": [{"formula": "Fe7(PO4)6", "space_group": "P-1", "share_of_atoms": 0.74, "formation_energy_eV_per_atom": -2.199, "structure_is_from": "the Materials Project"}, {"formula": "Mg3(PO4)2", "space_group": "P2_1/c", "share_of_atoms": 0.173, "formation_energy_eV_per_atom": -2.946, "structure_is_from": "the Materials Project"}, {"formula": "Fe3(PO4)2", "space_group": "P2_1/c", "share_of_atoms": 0.087, "formation_energy_eV_per_atom": -2.156, "structure_is_from": "the Materials Project"}], "energy_above_that_mixture_meV_per_atom": 45}, "structure": {"cell": {"a": 4.813, "b": 5.899, "c": 10.027, "alpha": 89.83, "beta": 92.9, "gamma": 90.48}, "sites": [["Mg", "1a", 0, 0, 0], ["Fe", "2i", 0.0336, 0.2556, 0.2912], ["Fe", "2i", 0.4772, 0.2542, 0.7634], ["P", "2i", 0.0885, 0.7538, 0.4086], ["P", "2i", 0.4084, 0.7525, 0.9023], ["O", "2i", 0.1869, 0.7522, 0.5561], ["O", "2i", 0.2159, 0.5459, 0.3348], ["O", "2i", 0.219, 0.9603, 0.3342], ["O", "2i", 0.2236, 0.2479, 0.605], ["O", "2i", 0.2419, 0.9593, 0.8381], ["O", "2i", 0.2765, 0.2283, 0.1098], ["O", "2i", 0.2718, 0.5558, 0.8231], ["O", "2i", 0.3201, 0.7577, 0.0475]], "relaxed_in": "r²SCAN+U (U = 2.5 eV on Fe)", "before_relaxation": {"source": "a calculated one from the Materials Project", "space_group": "P-1", "cell": {"a": 4.886, "b": 5.99, "c": 10.164, "alpha": 90.08, "beta": 92.24, "gamma": 90.46}, "sites": [["Mg", "1a", 0, 0, 0], ["Fe", "2i", 0.0309, 0.254, 0.2909], ["Fe", "2i", 0.48, 0.2557, 0.7649], ["P", "2i", 0.0803, 0.7533, 0.406], ["P", "2i", 0.41, 0.7544, 0.901], ["O", "2i", 0.1764, 0.7517, 0.5526], ["O", "2i", 0.2087, 0.5472, 0.3321], ["O", "2i", 0.2135, 0.9579, 0.3325], ["O", "2i", 0.2287, 0.2474, 0.6073], ["O", "2i", 0.2437, 0.9596, 0.8381], ["O", "2i", 0.2762, 0.2262, 0.1119], ["O", "2i", 0.2767, 0.5591, 0.8216], ["O", "2i", 0.3212, 0.7593, 0.0457]]}}, "notes_on_the_results": {"notes": ["Through its 6 O, Mg shares edges with 2 Fe and 2 P, and corners with 4 Fe and 2 P. Through its 6 O, Fe1 shares edges with 1 Mg and 1 P, and corners with 4 Fe (Fe–O–Fe 123 to 135°) and 4 P. Through its 6 O, Fe2 shares an edge with 1 P, and corners with 2 Mg, 4 Fe (Fe–O–Fe 123 to 135°) and 4 P. Through its 4 O, P1 shares an edge with 1 Fe, and corners with 4 Fe. Through its 4 O, P2 shares edges with 1 Mg and 1 Fe, and corners with 1 Mg and 4 Fe.", "No other structure of this formula was found to lie lower.", "Occupations of the d shells' natural orbitals, out of 1 for each spin, with U = 2.5 eV on Fe: Fe1, majority 1.00 × 3, 0.99 × 2 and minority 0.24, 0.21, 0.13, 0.10, 0.07; Fe2, majority 1.00 × 2, 0.99 × 3 and minority 0.99, 0.12, 0.07, 0.04, 0.03.", "The electrons with a U may settle in several states, and this is the lowest that a search found in this cell.", "The band gap is indirect, from the zone-boundary point k = (0, 0.5, 0) to the zone-boundary point k = (0.5, 0, −0.5). The least direct gap lies at the zone-boundary point k = (0, 0.5, 0). Here k is in the reciprocal axes of the conventional cell."]}, "run_times": {"relaxation_and_ground_state": ["The learned potential PET-OMat, first guess at the structure, which DFT may not use (25 atoms): 12 s on 4 vCPUs (AMD EPYC).", "r²SCAN+U single point, 48 runs: from 9 s (25 atoms, 36 k-points, spin-polarised) to 90 s (25 atoms, 144 k-points, spin-polarised) on 16 vCPUs, summing to 24 min.", "r²SCAN+U search for the lowest filling of the orbitals, 2 runs (25 atoms, 12 k-points, spin-polarised, light settings): 85 s to 7.2 min each on 4 vCPUs (Intel Xeon).", "r²SCAN+U relaxation, 3 runs (25 atoms, 72 k-points, spin-polarised): from 64 s (7 steps) to 2.4 min (8 steps) on 16 vCPUs (Intel Xeon), summing to 5.0 min.", "r²SCAN+U single point with band energies, 2 runs (25 atoms, 144 k-points, spin-polarised): 42 s (bands at 29 k-points) and 2.8 min (bands at 198 k-points) on 16 vCPUs.", "Together these used 9.2 vCPU-hours."]}}